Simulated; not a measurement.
{"formula": "NbMo2Fe9", "space_group": "R-3m", "property": "electric field gradients and quadrupole couplings", "method": {"name": "r²SCAN", "program": "dft", "known_error": "In our tests on 74 crystals, none a known magnet or with a U, 83 quadrupole couplings lay typically 10% from the measured ones, but small ones can be far off, and in four salts with nearly degenerate d orbitals Fe's Mössbauer splittings were mostly 1.6 to 3 times too large."}, "notes": ["The gradients are for atoms at rest. Vzz is the tensor's principal value of largest size. A coupling is the size of eQVzz/h, for the isotope's tabulated quadrupole moment Q (Stone, IAEA, INDC(NDS)-0833, 2021). A site's number counts its element's sites in the structure's order.", "At Mo, Fe1, Fe2 and Fe3, a coarser mesh of k-points may change the gradient by up to a quarter, or by 0.04 × 10²¹ V/m² where it is small.", "The gradients are those of the magnetic state, whose order, uneven filling of the orbitals or slight distortion can give a site a gradient or an asymmetry that the structure's symmetry forbids. Where it makes a site's atoms differ, the largest is given. An NQR line leaves out the hyperfine field of that order, which would split it.", "The remaining notes are on the crystal's structure and ground state.", "r²SCAN puts the magnetic metals Cr, Fe and Co too low in energy beside many of their compounds, so one that has been made can seem unstable, most of all where that element is among its competing phases.", "r²SCAN can give a metal moments that are too large, or that the real one lacks, and can choose the wrong order."], "caution": "Some of these results are doubtful; see the notes after them.", "values": {"sites": {"Nb": {"Vzz_1e21_V_per_m2": 7.62, "asymmetry": 0.0, "Vzz_axis": "along c", "isotope": "93Nb", "quadrupole_coupling_size_MHz": 59.0, "highest_NQR_line_MHz": 9.83}, "Mo": {"Vzz_1e21_V_per_m2": 3.52, "asymmetry": 0.0, "isotope": "95Mo", "quadrupole_coupling_size_MHz": 1.87, "highest_NQR_line_MHz": 0.561}, "Fe1": {"Vzz_1e21_V_per_m2": -5.41, "asymmetry": 0.0}, "Fe2": {"Vzz_1e21_V_per_m2": -5.8, "asymmetry": 0.0}, "Fe3": {"Vzz_1e21_V_per_m2": -4.89, "asymmetry": 0.91}}}, "structure": {"cell": {"a": 4.795, "c": 23.602}, "sites": [["Nb", "3a", 0, 0, 0], ["Mo", "6c", 0, 0, 0.1472], ["Fe", "3b", 0, 0, 0.5], ["Fe", "6c", 0, 0, 0.3328], ["Fe", "18h", 0.1655, 0.8345, 0.2483]], "relaxed_in": "r²SCAN", "starting_structure": "a calculated one from the Alexandria database"}, "ground_state": {"method": "r²SCAN", "program": "dft", "energy_above_hull_meV_per_atom": 200, "magnetic_order": "ferrimagnetic"}, "notes_on_the_results": {"notes": ["By Löwdin's projections, Nb's d orbitals hold 4.32 electrons, and dxy + dx²−y² − (dxz + dyz)/2 − dz² is +0.15, with z along the axis of Vzz. These counts move charge from anions to cations, so they compare only between sites with like neighbours, and to about 0.03 electron. A positive imbalance makes Vzz more positive, but uneven p orbitals, which aren't counted, often outweigh it.", "Where the asymmetry is near 1, Vzz's sign and axis say little."]}, "run_times": {"this_property": ["r²SCAN single point with electric field gradients, 2 runs (12 atoms, spin-polarised): 34 s (784 k-points) and 95 s (1,323 k-points) on 16 vCPUs.", "r²SCAN single point (12 atoms, 784 k-points, spin-polarised): 31 s on 16 vCPUs (AMD EPYC).", "Together these used 43 vCPU-minutes."]}}